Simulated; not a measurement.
{"formula": "Na3PaNp2N6", "space_group": "C2/m", "property": "electric field gradients and quadrupole couplings", "method": {"name": "r²SCAN", "program": "dft", "known_error": "In our tests on 74 crystals, none a known magnet or with a U, 83 quadrupole couplings lay typically 10% from the measured ones, but small ones can be far off, and in four salts with nearly degenerate d orbitals Fe's Mössbauer splittings were mostly 1.6 to 3 times too large."}, "notes": ["The gradients are for atoms at rest. Vzz is the tensor's principal value of largest size. A coupling is the size of eQVzz/h, for the isotope's tabulated quadrupole moment Q (Stone, IAEA, INDC(NDS)-0833, 2021). A site's number counts its element's sites in the structure's order.", "Spin–orbit coupling is left out, which can move the gradients at and beside Pa and Np. In our tests it moved some heavy elements' by next to nothing, and Bi's in Bi₂Se₃ by over half.", "The gradients are those of the magnetic state, whose order, uneven filling of the orbitals or slight distortion can give a site a gradient or an asymmetry that the structure's symmetry forbids. Where it makes a site's atoms differ, the largest is given. An NQR line leaves out the hyperfine field of that order, which would split it.", "The remaining notes are on the crystal's structure and ground state.", "Few compounds of Pa have been made, so a missing competing phase is likelier than usual.", "A partly filled 5f shell has several states in r²SCAN, and a calculation can end in one that is up to 0.1 eV per atom above the lowest, with another gap and another ranking of the magnetic orders.", "The ground state's moments on neptunium are the spins alone, without the orbital moments that spin–orbit coupling brings. The real moments on neptunium, and their order, may be quite different, or they may vanish.", "r²SCAN puts the filled 5f levels of neptunium too high and the empty ones too low, so the real gap may be much wider than r²SCAN's.", "The ground state's two gaps alone don't show whether spin–orbit coupling has inverted the bands.", "With spin–orbit coupling a gap in r²SCAN is usually too narrow, unless the bands are inverted, so it needn't be nearer the real one than the gap without.", "r²SCAN can choose the wrong magnetic order, or give one to a crystal that really has none."], "caution": "Some of these results are doubtful; see the notes after them.", "structure": {"cell": {"a": 14.554, "b": 3.627, "c": 7.111, "beta": 102.93}, "sites": [["Na", "2a", 0, 0, 0], ["Na", "4i", 0.3291, 0, 0.663], ["Pa", "2c", 0, 0, 0.5], ["Np", "4i", 0.3314, 0, 0.1674], ["N", "4i", 0.1491, 0, 0.6094], ["N", "4i", 0.1891, 0, 0.0667], ["N", "4i", 0.4777, 0, 0.2718]], "relaxed_in": "r²SCAN", "starting_structure": "a calculated one from the Alexandria database"}, "values": {"sites": {"Na1": {"Vzz_1e21_V_per_m2": -0.56, "asymmetry": 0.34, "Vzz_axis": "at 42° to its shortest bond (to N)", "isotope": "23Na", "quadrupole_coupling_size_MHz": 1.42, "highest_NQR_line_MHz": 0.722}, "Na2": {"Vzz_1e21_V_per_m2": -0.59, "asymmetry": 0.28, "Vzz_axis": "at 37° to its shortest bond (to N)", "isotope": "23Na", "quadrupole_coupling_size_MHz": 1.48, "highest_NQR_line_MHz": 0.752}, "Pa": {"Vzz_1e21_V_per_m2": null}, "Np": {"Vzz_1e21_V_per_m2": null}, "N1": {"Vzz_1e21_V_per_m2": -1.84, "asymmetry": 0.47, "isotope": "14N", "quadrupole_coupling_size_MHz": 0.909, "highest_NQR_line_MHz": 0.788}, "N2": {"Vzz_1e21_V_per_m2": 0.8, "asymmetry": 0.84, "isotope": "14N", "quadrupole_coupling_size_MHz": 0.393, "highest_NQR_line_MHz": 0.378}, "N3": {"Vzz_1e21_V_per_m2": 1.5, "asymmetry": 0.22, "isotope": "14N", "quadrupole_coupling_size_MHz": 0.741, "highest_NQR_line_MHz": 0.597}}}, "ground_state": {"method": "r²SCAN", "program": "dft", "energy_above_hull_meV_per_atom": 4, "magnetic_order": "ferromagnetic", "kind_of_order_is_decided_in_this_method": false}, "notes_on_the_results": {"notes": ["In 10²¹ V/m², Vzz comes out as +76.9 (asymmetry 0.56) at Pa and +63.6 (asymmetry 0.16) at Np. That isn't given as a value, since the f shell may be partly filled, and this calculation can't be relied on for which of its orbitals are filled.", "Where the asymmetry is near 1, Vzz's sign and axis say little.", "The remaining notes are on the crystal's structure and ground state.", "The magnetic order is undecided, since the lowest states are too close to rank with confidence.", "The gap depends on the order: in r²SCAN and on the same k-points, another state, with opposed spins and no net moment, has a gap that is 0.12 eV wider."]}, "run_times": {"this_property": ["r²SCAN single point with electric field gradients (12 atoms, 288 k-points, spin-polarised): 58 s on 16 vCPUs (Intel Xeon)."]}}